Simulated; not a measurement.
{"formula": "Mg2ZnMnO4", "space_group": "I-42m", "property": "magnetocrystalline anisotropy and orbital moments", "method": {"name": "r²SCAN with spin–orbit coupling, in the projected form, by second variation", "program": "dft", "known_error": "On insulators with first-row d³ or high-spin d⁵ ions in our tests, it missed the measured anisotropy by up to 0.35 meV per magnetic atom. On eight of those in the DFT code, second variation missed by up to 0.13 meV, which was half of that crystal's measured value, and gave the wrong sign for one with a tiny anisotropy. r²SCAN has no unique form for spins that can tilt. On 60 random magnets with small cells, in the DFT code but with older PAW data and coarser k-meshes, the spin–orbit part in its multicollinear form, which we trust less, differed from the projected form's by a median of 21%, and had the other sign for 6. In the projected form, second variation came within 10% of self-consistent runs for 56 of the 58 of those that had both."}, "notes": ["The anisotropy is for 0 K, and includes the dipolar energy.", "The remaining notes are on the crystal's structure and ground state.", "In our tests on oxides of divalent Mn or Ni, the gap in r²SCAN with a U was mostly too narrow, by up to 1.8 eV.", "r²SCAN+U can choose the wrong magnetic order, or give one to a crystal that really has none."], "structure": {"cell": {"a": 4.617, "c": 9.164}, "sites": [["Mg", "4d", 0, 0.5, 0.25], ["Zn", "2a", 0, 0, 0], ["Mn", "2b", 0, 0, 0.5], ["O", "8i", 0.2429, 0.2429, 0.1294]], "relaxed_in": "r²SCAN+U (U = 1.7 eV on Mn)", "starting_structure": "a calculated one from the Alexandria database"}, "values": {"anisotropy_constant_MJ_per_m3": 0.05, "anisotropy_energy_meV_per_magnetic_atom": 0.031, "easy_axis": "c", "hard_axis": "[1 −1 0]", "direction_is_clear_of_the_known_error": false}, "ground_state": {"method": "r²SCAN+U", "program": "dft", "energy_above_hull_meV_per_atom": 82, "magnetic_order": "antiferromagnetic"}, "notes_on_the_results": {"notes": ["In the calculated order, spins are opposed in all of the Mn–Mn pairs at 4.62 Å and in half at 5.63 Å. The real crystal's pattern can be another.", "Spin–orbit coupling is added to the collinear state by second variation. In r²SCAN the spin moments within atomic spheres are Mn ±3.98, O ±0.06 μB. This calculation leaves out the U, so its moments and gap differ from the ground state's. Without spin–orbit coupling, and on a rough k-mesh, the gap is about 1.3 eV.", "The easiest direction comes out as c. Spins along [110] cost 0.0307 meV per magnetic atom more, and along [1 −1 0], the hardest, 0.0487. The barrier between the first two is K = 0.050 MJ/m³. K is less than semilocal functionals usually miss by in an insulator, so which direction is easier isn't settled. The order has less symmetry than the crystal, and this is for the domain whose spins are reversed by the shortest step along [1 −1 1] and kept by that along [111].", "In meV per magnetic atom, the energy along [110] less that along c is made of +0.0133 from spin–orbit coupling in second variation and +0.0174 from the dipolar fields between the atoms (without a sample's shape). Half the change in each element's spin–orbit energy is Mg −0.0003, Zn +0.0078, Mn +0.0058, O −0.0001. That splits what two elements cause together equally between them, and would add up to the first part if second order were exact.", "Orbital moments projected on orthogonalised (Löwdin) atomic orbitals are all under 0.002 μB.", "The dipolar part is summed over the spin density of the run without spin–orbit coupling. It leaves out each atom's field on itself, taking an atom to be all the points that lie nearest to it. With touching spheres as the atoms, it would be +0.0178 meV per magnetic atom, in place of +0.0174.", "In its projected form, r²SCAN sees the spin density only along the direction that is being tested, so a tilt of the spins away from that direction has no exchange field.", "The finest k-mesh has 384 points, with a smearing of 0.05 eV. The directions are compared by their free energies at that smearing. The PAW data and the cutoff, of 594 eV, are the defaults of the DFT code."]}, "run_times": {"this_property": ["r²SCAN single point (16 atoms, 48 k-points, spin-polarised): 24 s on 4 vCPUs (Intel Xeon).", "NumPy and SciPy, dipolar sum over the spin density: 12 s on 4 vCPUs (Intel Xeon).", "r²SCAN single point with force-theorem magnetic anisotropy, continued from the converged state (16 atoms, 48 k-points, 384-point k-mesh for the non-self-consistent bands, spin-polarised): 4.6 min on 4 vCPUs (Intel Xeon).", "Together these used 21 vCPU-minutes."]}}